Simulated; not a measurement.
{"material": "amorphous As₃₁Se₅₈Te₁₁", "family": "selector and phase-change alloys", "design": {"base": "Se", "second": "As", "second_percent": 31, "third": "Te", "third_percent": 11, "fourth": null, "fourth_percent": 0}, "nominal_atomic_percent": {"As": 31.0, "Se": 58.0, "Te": 11.0}, "method": "One cell of this glass, which learned potentials quenched from the melt and DFT then relaxed. One cell's values scatter about the glass's. The melts were cooled under a load, which was chosen to bring six trial glasses near their measured densities. So fast a quench leaves more disorder than a real glass has, and the composition may really crystallise or unmix. VASP then calculated the cells in r²SCAN+rVV10 at one k-point, without spin. A learned potential proposes how the ions follow a strain or a field, and directions in which it slides are pinned. That can leave one cell's modulus a fifth too high. The moduli are Voigt's averages, an upper bound. Neighbours are counted within 0.4 Å of the sum of their covalent radii but not across four-membered rings, and their means are over the atoms. The mean bond length averages each kind of bond's median. The formation energy is from the elements' crystals and molecules, with no correction. The electrons' responses are plain r²SCAN's. The spectrum is of independent electrons on a finer mesh, with the empty bands raised by HSE06's shift. Tauc's line is fitted where α is 100,000 to 400,000 per cm. The index is at 1550 nm, from that spectrum alone. The index leaves out the defects' absorption, below the Tauc gap or under 0.25 eV in r²SCAN. A nearly gapless cell's index can be a fifth from the others'.", "check_against_measurements": {"summary": "Against measurements on chalcogenide films and glasses, this method's mean error, and its root-mean-square error in a change, were: density 3% low and 4% (32 cases, and 1 with no value); Young's modulus 14% low and 20% (32 cases); index 7% high and 11% (18 cases); dielectric constant κ 4% high and 24% (8 cases, and 2 with no value); Tauc gap 22% low and 29% (27 cases). Over amorphous materials of all sorts, they were 1% high and 2% for 50 bond lengths, and 1% high and 13% for 53 coordination numbers. Between like materials the Tauc gap did no better than predicting no change. There were too few cases to judge dielectric constant κ. No formation energy or thermal conductivity was compared.", "properties": {"density": {"bar": "met", "least_change_taken_as_resolved": "10%"}, "Young's modulus": {"bar": "missed, with an error in a change of 20%, against a bar of 13% and 44% for predicting no change", "least_change_taken_as_resolved": "22%"}, "refractive index": {"bar": "missed, with an error in a change of 11%, against a bar of 3.5% and 22% for predicting no change", "least_change_taken_as_resolved": "13%"}, "mean bond length": {"bar": "missed, with an error in a change of 2.7% among films, against a bar of 2% and 22% for predicting no change", "least_change_taken_as_resolved": "4%"}, "mean coordination number": {"bar": "missed, with an error in a change of 13% (15% among films), against a bar of 10% and 69% for predicting no change", "least_change_taken_as_resolved": "17%"}}, "failed": {"Tauc gap, between like materials": "an error in a change of 29%, against a bar of 9% and 24% for predicting no change"}}, "atoms_in_the_cell": {"As": 32, "Se": 59, "Te": 11}, "density_g_per_cm3": 4.62, "youngs_modulus_gpa": 14.309, "mean_coordination": 2.314, "mean_bond_length_angstrom": 2.455, "formation_energy_ev_per_atom": -0.015, "bulk_modulus_gpa": 12.875, "shear_modulus_gpa": 5.442, "failures": [], "structure_from_the_learned_potential": {"cubic_cell_side_angstrom": 14.521, "positions_angstrom": {"As": [[2.133, 10.738, 11.591], [12.557, 4.691, 6.011], [9.026, 11.464, 10.228], [10.131, 9.113, 7.735], [1.96, 0.642, 1.592], [4.739, 4.502, 8.622], [5.73, 11.333, 3.497], [7.519, 7.092, 3.183], [2.67, 8.379, 2.234], [10.86, 3.522, 2.845], [14.294, 2.682, 3.737], [12.58, 7.321, 13.852], [13.371, 8.363, 6.529], [5.578, 1.583, 7.245], [11.022, 2.645, 13.319], [9.831, 8.35, 11.452], [4.942, 12.402, 12.005], [2.681, 5.061, 2.365], [3.697, 7.632, 10.411], [14.212, 2.395, 11.265], [3.603, 11.266, 0.759], [0.56, 6.589, 11.598], [9.173, 10.435, 14.513], [2.199, 3.798, 14.036], [6.95, 9.145, 6.203], [11.598, 10.989, 2.547], [9.573, 2.742, 5.738], [13.341, 13.951, 9.29], [6.727, 5.413, 6.212], [9.324, 0.421, 8.388], [8.474, 5.466, 0.012], [6.484, 12.657, 7.648]], "Se": [[4.027, 1.886, 1.871], [4.349, 6.713, 1.807], [4.206, 13.286, 14.176], [8.28, 9.176, 4.151], [10.251, 12.656, 8.561], [10.722, 11.623, 4.664], [14.092, 11.705, 9.903], [1.133, 0.685, 3.869], [12.456, 5.236, 3.636], [2.909, 8.869, 4.601], [4.456, 11.433, 7.031], [13.405, 12.631, 2.566], [10.361, 12.27, 0.937], [8.811, 13.24, 11.843], [10.771, 0.706, 6.522], [14.024, 5.41, 13.419], [5.454, 3.86, 10.853], [11.808, 0.688, 14.455], [11.126, 7.651, 6.078], [8.638, 2.246, 13.357], [13.556, 9.077, 4.23], [13.774, 13.466, 6.872], [0.565, 2.365, 0.553], [14.063, 2.79, 6.132], [5.693, 10.095, 1.417], [10.625, 1.576, 10.167], [7.348, 12.865, 2.578], [3.003, 12.704, 10.581], [7.747, 1.828, 4.521], [0.268, 13.346, 13.314], [4.789, 0.244, 5.403], [4.128, 2.33, 14.107], [1.981, 9.184, 9.689], [14.396, 6.174, 6.487], [8.445, 3.378, 7.743], [10.894, 10.049, 12.841], [12.184, 1.542, 3.207], [9.255, 7.224, 1.512], [3.564, 12.418, 2.937], [10.784, 6.396, 12.466], [5.672, 14.437, 9.013], [13.864, 8.601, 12.295], [4.38, 10.094, 12.427], [2.753, 7.031, 12.575], [0.919, 6.702, 2.326], [11.383, 8.222, 9.6], [13.614, 4.091, 9.692], [8.632, 5.646, 4.757], [6.794, 6.757, 13.27], [7.612, 11.938, 13.379], [5.324, 3.871, 4.861], [1.849, 3.478, 11.622], [5.369, 7.428, 5.692], [11.524, 4.187, 0.591], [0.757, 0.747, 9.828], [3.527, 2.513, 8.166], [6.971, 4.296, 1.536], [6.749, 11.098, 9.455], [8.122, 7.819, 7.888]], "Te": [[0.164, 11.552, 0.608], [2.922, 13.411, 6.554], [8.937, 13.643, 4.434], [0.581, 11.361, 7.478], [2.559, 5.921, 8.783], [7.286, 5.625, 11.063], [1.082, 10.641, 4.17], [12.38, 13.602, 12.521], [2.945, 4.825, 5.006], [8.179, 2.032, 1.392], [10.995, 3.859, 9.104]]}}, "structure_relaxed_by_dft": {"cubic_cell_side_angstrom": 14.487, "positions_angstrom": {"As": [[2.062, 10.811, 11.499], [12.59, 4.599, 6.127], [9.033, 11.397, 10.185], [10.079, 9.049, 7.628], [1.974, 0.657, 1.481], [4.866, 4.559, 8.79], [5.659, 11.192, 3.385], [7.555, 7.04, 3.205], [2.524, 8.391, 2.356], [10.743, 3.484, 2.884], [14.213, 2.633, 3.703], [12.597, 7.371, 13.817], [13.322, 8.298, 6.536], [5.527, 1.657, 7.002], [11.071, 2.576, 13.362], [9.839, 8.333, 11.383], [4.94, 12.457, 11.858], [2.74, 5.064, 2.325], [3.689, 7.732, 10.338], [14.16, 2.474, 11.328], [3.574, 11.176, 0.609], [0.582, 6.629, 11.544], [9.091, 10.319, 14.42], [2.303, 3.824, 13.965], [6.878, 9.068, 6.222], [11.557, 10.981, 2.43], [9.51, 2.709, 5.791], [13.373, 13.955, 9.296], [6.707, 5.372, 6.241], [9.273, 0.356, 8.392], [8.475, 5.528, 0.033], [6.567, 12.708, 7.595]], "Se": [[4.067, 1.847, 1.814], [4.297, 6.863, 1.859], [4.136, 13.267, 14.052], [8.283, 9.132, 4.206], [10.286, 12.571, 8.541], [10.733, 11.594, 4.594], [14.072, 11.691, 9.895], [1.075, 0.622, 3.749], [12.376, 5.151, 3.777], [2.789, 8.942, 4.747], [4.596, 11.479, 6.728], [13.349, 12.649, 2.47], [10.213, 12.204, 0.885], [8.82, 13.157, 11.82], [10.775, 0.733, 6.579], [14.045, 5.446, 13.382], [5.383, 3.886, 11.078], [11.825, 0.614, 0.055], [11.105, 7.487, 6.074], [8.696, 2.165, 13.333], [13.438, 9.075, 4.237], [13.898, 13.55, 6.883], [0.612, 2.437, 0.48], [14.122, 2.684, 6.11], [5.685, 10.025, 1.249], [10.545, 1.383, 10.259], [7.187, 12.92, 2.612], [3.062, 12.659, 10.348], [7.772, 1.73, 4.448], [0.391, 13.367, 13.282], [4.568, 0.337, 5.177], [4.17, 2.258, 13.996], [1.842, 9.16, 9.684], [14.423, 6.15, 6.453], [8.195, 3.114, 7.735], [10.862, 10.036, 12.797], [12.058, 1.502, 3.302], [9.375, 7.151, 1.632], [3.541, 12.295, 2.826], [10.817, 6.408, 12.421], [5.588, 0.001, 8.836], [13.851, 8.646, 12.232], [4.349, 10.15, 12.321], [2.788, 7.108, 12.5], [0.887, 6.608, 2.499], [11.398, 8.316, 9.53], [13.426, 3.947, 9.505], [8.63, 5.58, 4.803], [6.783, 6.914, 13.391], [7.542, 11.82, 13.264], [5.373, 3.847, 4.782], [1.808, 3.599, 11.539], [5.33, 7.365, 5.639], [11.488, 4.17, 0.641], [0.796, 0.747, 10.064], [3.588, 2.672, 8.099], [6.954, 4.304, 1.492], [6.748, 11.133, 9.382], [8.072, 7.759, 7.923]], "Te": [[0.283, 11.57, 0.633], [2.95, 13.406, 6.569], [8.892, 13.52, 4.421], [0.629, 11.366, 7.458], [2.661, 5.951, 8.716], [7.218, 5.666, 11.237], [0.979, 10.677, 4.193], [12.441, 13.531, 12.612], [2.951, 4.668, 4.938], [8.224, 2.054, 1.398], [10.869, 3.807, 9.629]]}}, "run_times": ["melt and quench on a learned NEP in LAMMPS, and an anneal on PET-MAD-S 1.6, 6 runs (98 to 102 atoms): 890 to 1,255 s each on 4 vCPUs (AMD EPYC).", "r²SCAN+rVV10 relaxation in VASP, 6 runs (98 to 102 atoms): 432 to 1,828 s each on 16 vCPUs (AMD EPYC, Intel Xeon).", "r²SCAN response to a field in VASP, 4 runs (98 to 102 atoms): 1,285 to 3,753 s each on 16 vCPUs (AMD EPYC, Intel Xeon).", "r²SCAN+rVV10 force constants in VASP, 4 runs (98 to 102 atoms): 477 to 758 s each on 16 vCPUs (AMD EPYC, Intel Xeon).", "r²SCAN+rVV10 elastic constants in VASP, 6 runs (98 to 102 atoms): 671 to 1,353 s each on 16 vCPUs (AMD EPYC, Intel Xeon).", "HSE06 levels in VASP, 4 runs (98 to 102 atoms): 173 to 271 s each on 16 vCPUs (AMD EPYC, Intel Xeon).", "r²SCAN optical spectrum in VASP, 4 runs (98 to 102 atoms): 404 to 772 s each on 16 vCPUs (AMD EPYC, Intel Xeon)."]}